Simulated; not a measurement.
{"formula": "TlYSe2", "space_group": "R-3m", "property": "band gap under pressure", "method": {"name": "r²SCAN+rVV10, from cells of slightly less and more volume with the shape and atoms relaxed, at 0 K", "program": "dft", "known_error": "In our tests of r²SCAN on nine mostly stiff crystals without moments, the gap's dE/d ln V was on average 1.0 eV from the measured one and its dE/dP 7 meV per GPa, though a soft crystal's error per GPa can be many times that."}, "notes": ["The slopes leave out spin–orbit coupling, which can change them.", "The remaining notes are on the crystal's structure and ground state.", "The gap in r²SCAN+rVV10 is typically 20 to 30% too narrow, by our tests."], "caution": "Some of these results are doubtful; see the notes after them.", "structure": {"cell": {"a": 4.141, "c": 23.077}, "sites": [["Tl", "3a", 0, 0, 0], ["Y", "3b", 0, 0, 0.5], ["Se", "6c", 0, 0, 0.2354]], "relaxed_in": "r²SCAN+rVV10", "starting_structure": "a calculated one from the Materials Project"}, "values": {"gap_slope_with_pressure_meV_per_GPa": null, "gap_slope_with_log_volume_eV": null, "least_direct_gap_slope_with_log_volume_eV": null, "hydrostatic_bulk_modulus_GPa": 45.9}, "ground_state": {"method": "r²SCAN+rVV10", "program": "dft", "energy_above_hull_meV_per_atom": 0, "band_gap_eV": 1.46, "band_gap_with_spin_orbit_eV": 1.37, "magnetic_order": "none"}, "notes_on_the_results": {"notes": ["With 2% less and more volume (steps of 0.02 in ln V), and the shape and atoms relaxed, the pressure changes by +0.96 and −0.88 GPa, which is a bulk modulus of 45.9 GPa. Each 1% of volume changes a by 0.34% and c by 0.32%.", "The r²SCAN+rVV10 gap changes by −92 meV when squeezed and by +72 meV when stretched. Those make no single slope. The squeezed side alone gives a dE/d ln V of 4.58 eV and the stretched side 3.60, and neither counts as a result.", "The least direct gap changes by −63 meV when squeezed and by +32 meV when stretched. Those make no single slope. The squeezed side alone gives a dE/d ln V of 3.13 eV and the stretched side 1.61, and neither counts as a result."]}, "run_times": {"this_property": ["r²SCAN+rVV10 relaxation in a fixed cell, 5 runs (4 atoms, 392 k-points): from 8 s (1 step) to 17 s (3 steps) on 4 vCPUs (AMD EPYC), summing to 62 s.", "r²SCAN+rVV10 single point with band energies, 3 runs (4 atoms, 100 k-points, bands at 40 k-points): 7 to 10 s each on 4 vCPUs (AMD EPYC), summing to 27 s.", "Together these used 5.9 vCPU-minutes."]}}